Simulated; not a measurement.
{"formula": "La3MgAl2", "space_group": "P-3m1", "property": "optical response and colour of a metal", "method": {"name": "r²SCAN", "program": "dft", "known_error": "In our tests on 21 metals, its reflectance near 633 nm missed the measured one by 4 percentage points in the median, but by 19 to 28 in copper, TiN and AuAl₂, and in an earlier test by 38 in VN."}, "notes": ["The spectrum is that of independent particles, without local fields or spin–orbit coupling. The free electrons' damping isn't calculated, but taken as 0.1 eV. The transitions between bands are smeared by 0.1 eV, and their lifetimes, which would smooth peaks and dips, are left out.", "A reflectance is a flat surface's at normal incidence, and the colour is that of its mirror reflection in daylight. They and ε are means over polarisations. The film is free-standing and has that mean ε, and the sunlight is AM1.5G. The sphere is far smaller than the wavelength, and a value for a range is a mean over photon energy.", "r²SCAN misplaces the f levels of La, so the transitions from or to them are unreliable.", "The lowest plasmon is taken as the first energy at which ε₁ rises through zero with an ε₂ under 2, or under 5 if that zero is sharp. The strongest peak of energy loss can lie far higher."], "structure": {"cell": {"a": 5.461, "c": 13.387}, "sites": [["La", "2c", 0, 0, 0.2421], ["La", "2d", "1/3", "2/3", 0.0753], ["La", "2d", "1/3", "2/3", 0.582], ["Mg", "2d", "1/3", "2/3", 0.3285], ["Al", "1a", 0, 0, 0], ["Al", "1b", 0, 0, 0.5], ["Al", "2d", "1/3", "2/3", 0.8249]], "relaxed_in": "r²SCAN", "starting_structure": "a calculated one from the Alexandria database"}, "values": {"unscreened_plasma_energy_of_free_electrons_eV": 2.03, "least_unscreened_plasma_energy_over_polarisations_eV": 1.82, "polarisation_of_plasmon_and_onset": "across c", "lowest_plasmon_eV": 5.01, "interband_onset_eV": null, "reflectance_percent": {"450 nm": 64, "550 nm": 60, "633 nm": 58, "650 nm": 58}, "permittivity_at_633_nm": {"ε1": -0.68, "ε2": 25}, "interband_ε2": {"0.5 eV": 48, "0.75 eV": 23, "1 eV": 34, "1.25 eV": 38, "1.5 eV": 35, "2 eV": 25, "3 eV": 11, "5 eV": 3.4}, "plasmonic_quality_−ε1/ε2_at_633_nm": 0.03, "colour_CIELAB": {"L*": 82, "a*": -2, "b*": -3, "C*": 4}, "sunlight_absorbed_by_an_opaque_piece_percent": 40, "daylight_through_a_10_nm_film_percent": 17, "width_of_hyperbolic_range_eV": 0.0, "absorption_of_a_small_sphere_in_water_um2_per_um3": {"400 to 700 nm": 14, "700 to 1350 nm": 3.6}, "mean_interband_ε2_from_800_to_2500_nm": 33}, "ground_state": {"method": "r²SCAN", "program": "dft", "energy_above_hull_meV_per_atom": 43, "magnetic_order": "none"}, "notes_on_the_results": {"notes": ["The free electrons' plasma energy is 2.03 eV (2.1 across c and 1.8 along c). The plasmon is given for light polarised across c, where the crystal conducts best. That polarisation's ε₁ first rises through zero at 0.29 eV, but with an ε₂ of 71 that is too damped to count as a plasmon. The lowest zero that is sharp, or has little loss, is the plasmon at 5.01 eV. By axis, the lowest plasmons are: 5.01 eV (a zero at 0.29 eV is too damped) across c and 4.99 eV (a zero at 0.15 eV is too damped) along c.", "Up to 8 eV, the mean ε₂ of the transitions between bands has local peaks of 38 at 1.2 eV and 6.3 at 6.1 eV. For light polarised across c, the ε₂ of the transitions between bands is already over 1 at 0.3 eV, the lowest energy that is looked at, so no onset is given. A clear window, in which it stays under 1 just above the plasmon, is looked for only where the plasmon lies under 5 eV.", "Between 0.5 and 5 eV, a small sphere of it in water absorbs with its most prominent peak at 4.76 eV, where its cross-section for each volume is 134 μm² per μm³ and ε is −2.3 + 3.4i. The sphere's plasmon needs ε₁ near −3.5 and a small ε₂.", "From 5.26 eV to 5.34 eV, ε₁ is negative for one polarisation and positive for another. But to count as hyperbolic it has to be larger in size than ε₂ in both, and no such range is 0.05 eV wide. Within that stretch it comes nearest at 5.31 eV, where ε is −0.21 + 5.7i across c and 0.30 + 6.2i along c."]}, "run_times": {"this_property": ["r²SCAN single point with independent-particle optics (12 atoms, 243 k-points, 217 bands, k·p interpolation between the k-points): 3.8 min on 4 vCPUs (AMD EPYC)."]}}